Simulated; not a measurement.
{"formula": "BaZrO3", "space_group": "R-3c", "property": "lattice thermal conductivity", "of": {"temperature_K": 300}, "method": {"name": "the phonons' Boltzmann equation by relaxation times, with three-phonon and isotope scattering, and wave-like tunnelling between branches, on forces from r²SCAN", "program": "The DFT code and phono3py 4.13, with our own scripts for the force constants", "known_error": "In our tests near 300 K, some in PBEsol, crystals that were too anharmonic for this method or had imaginary modes came out at 0.3 to 4 times the measured value."}, "notes": ["The remaining notes are on the crystal's structure and ground state.", "The gap in r²SCAN is typically 20 to 30% too narrow, by our tests."], "caution": "Some of these results are doubtful; see the notes after them.", "values": {"conductivity_W_per_m_K": null}, "structure": {"cell": {"a": 5.947, "c": 14.564}, "sites": [["Ba", "6a", 0, 0, 0.25], ["Zr", "6b", 0, 0, 0], ["O", "18e", 0.4921, 0, 0.25]], "relaxed_in": "r²SCAN", "starting_structure": "a calculated one from the Open Quantum Materials Database"}, "measured": ["The measured thermal conductivity of the lattice is 7.5 W/(m K), at 300 K, by the flash method, on a single crystal (Tachibana et al., Applied Physics Express, 2024).", "Defects scatter too, so a real sample's value tends to lie below a perfect crystal's."], "ground_state": {"method": "r²SCAN", "program": "dft", "energy_above_hull_meV_per_atom": 0, "magnetic_order": "none"}, "notes_on_the_results": {"notes": ["The conductivity isn't settled, since the fitted force constants give imaginary phonons, among them one of 19i cm⁻¹ at Γ, with 100% of its kinetic energy on O, so the crystal may be unstable at 0 K in this method, though the error from the fit or the k-points can be as large in a soft mode.", "With the imaginary modes simply left out, phono3py gives 4.4 W/(m K) at 300 K, as a mean over directions, with principal values from 4.4 to 4.5. That is by relaxation times and tunnelling, and without four-phonon scattering. It may be far off, and counts as no value. In our test in DFT, five real crystals with modes of up to 110i cm⁻¹ came out at 0.3 to 1.9 times their measured conductivities.", "In its harmonic spectrum, by frozen waves, a mode at Γ or on the zone's boundary is too soft, beside the calculation's noise, to be sure of its frequency or that it's real.", "The remaining notes are on the crystal's structure and ground state.", "The crystal's structure is within 0.1 Å of space group Pm-3m."]}, "run_times": {"this_property": ["Drawing of randomly displaced supercells: 1 s on 4 vCPUs (AMD EPYC).", "r²SCAN single point, 84 runs: from 8 s (30 atoms, 4 k-points) to 26 s (40 atoms, 2×2×2 k-mesh) on 4 vCPUs (AMD EPYC), summing to 23 min.", "r²SCAN single point, 16 runs (50 atoms): from 7 s to 12 s (both of those: 2×2×2 k-mesh) on 16 vCPUs (AMD EPYC), summing to 2.6 min.", "r²SCAN DFPT permittivity and Born charges with their ground state (10 atoms, 4×4×4 k-mesh, further k-points of its own for the field's response): 17 s on 4 vCPUs (AMD EPYC).", "phono3py, harmonic phonons, after a fit of force constants to given forces (10 atoms, 1,215 q-points): 17 s on 16 vCPUs (AMD EPYC).", "phono3py, phonon Boltzmann transport by relaxation times with three-phonon scattering, after a fit of force constants to given forces (10 atoms, 1,215 q-points): 2.2 min on 16 vCPUs (AMD EPYC).", "Together these used 2.9 vCPU-hours."]}}